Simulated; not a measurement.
{"formula": "Nb3Sn", "space_group": "Pm-3n", "property": "the elastic constants, and the bulk, shear and Young's moduli", "method": {"name": "small strains, starting from the crystal as relaxed in PBE+D3", "program": "our DFT code", "run_in": "PBE+D3", "as_run": ["Our DFT code strained the relaxed crystal, in PBE+D3."], "in_general": "The cell is strained slightly along each independent direction, its atoms are relaxed, and the elastic constants are read from the stresses, in the ground state's own method and magnetic order. The moduli are Hill's means for a dense polycrystal at 0 K. They say how a perfect crystal gives at first, and nothing of when it yields or breaks. Our DFT code, VASP or ABINIT gives the forces and stresses, and our own scripts fit the constants to them. Outside our DFT code they also relax the atoms, and they correct VASP's stress for its cutoff."}, "notes": ["Our DFT code strained the relaxed crystal, in PBE+D3."], "values": {"bulk_modulus_in_GPa": 177, "shear_modulus_in_GPa": 39, "Young's_modulus_in_GPa": 109}, "structure": {"cell": {"a": 5.255}, "sites": [["Nb", "6c", 0.25, 0, 0.5], ["Sn", "2a", 0, 0, 0]], "relaxed_in": "PBE+D3", "starting_structure": "a measured one from the Crystallography Open Database"}, "notes_on_the_results": {"notes": ["Elastic constants in GPa (atoms relaxed under strains of about 2%): C₁₁ = 241, C₁₂ = 145, C₄₄ = 34.3.", "A polycrystal, by Hill's mean: bulk modulus 177 GPa, shear modulus 39.1 GPa, Young's modulus 109 GPa, Poisson's ratio 0.40."]}, "run_times": {"this_calculation": ["Our DFT code, PBE+D3 relaxation in a fixed cell for the elastic constants, 2 runs (8 atoms, 13×13×13 k-mesh, 6 steps): 86 to 89 s each on 16 vCPUs (Intel Xeon)."]}}